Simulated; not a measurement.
{"series": "Ions by the loss of Cp from CrCpX, in the gas", "what_changes": "the ligand X", "about": "These values are gathered from the members' own records, and the series may have further members that aren't given here. A pair of members is compared in the methods that have both. The methods disagree on it if two put it in opposite orders, each by more than any stated margin, and it's otherwise too close to tell if one is within that margin. Signs are counted likewise. A percentage is null where the mean size is within the margin. Agreement between methods doesn't show that they're right.", "quantities": [{"quantity": "the threshold at 0 K of dissociative attachment, with the electron on what is lost, in eV", "methods_and_checks": ["A threshold is the least energy that an electron has to bring for the parts at rest, with no barrier or resonance calculated, and a negative one means that the step gives out energy. Single points in PySCF, in a triple-zeta basis with diffuse functions (quadruple zeta for CCSD(T)), on ωB97X-D3(BJ) structures, with a shared spin–orbit shift and, unless the value is vertical, zero-point energy. A member may never have been made. Each ion has the lowest form that any start reached. Other isomers weren't searched for, and may lie lower. Thresholds of attachment aren't checked against measurements."], "members": [{"member": "e⁻ + CrCp2 → CrCp + Cp⁻ (X = Cp)", "ωB97M-V": 2.03, "PBE0-D3(BJ)": 1.98, "r²SCAN-D4": 2.34, "B2GP-PLYP-D3(BJ)": 2.12}, {"member": "e⁻ + CrCpF → CrF + Cp⁻ (X = F)", "ωB97M-V": 1.43, "PBE0-D3(BJ)": 1.35, "r²SCAN-D4": 1.3, "B2GP-PLYP-D3(BJ)": 1.45, "CCSD(T)": 1.62}, {"member": "e⁻ + CrCp(NH2) → Cr(NH2) + Cp⁻ (X = NH2, amido)", "ωB97M-V": 1.73, "PBE0-D3(BJ)": 1.68, "r²SCAN-D4": 1.68, "B2GP-PLYP-D3(BJ)": 1.77, "CCSD(T)": 2.0}, {"member": "e⁻ + CrCp(OH) → Cr(OH) + Cp⁻ (X = OH, hydroxo)", "ωB97M-V": 1.51, "PBE0-D3(BJ)": 1.44, "r²SCAN-D4": 1.42, "B2GP-PLYP-D3(BJ)": 1.55, "CCSD(T)": 1.76}], "agreement": {"margin": 0.05, "all methods": {"on_each_member's_sign": {"agree": 4, "disagree": 0}, "on_each_pair's_order": {"agree": 6, "disagree": 0}}, "PBE0-D3(BJ) against ωB97M-V": {"on_each_member's_sign": {"agree": 4, "disagree": 0}, "on_each_pair's_order": {"agree": 6, "disagree": 0}, "mean_difference": -0.0625, "mean_absolute_difference_as_percent_of_the_mean_size": 3.7, "mean_absolute_difference_in_changes_between_members_as_percent_of_their_mean_size": 5.4}, "r²SCAN-D4 against ωB97M-V": {"on_each_member's_sign": {"agree": 4, "disagree": 0}, "on_each_pair's_order": {"agree": 6, "disagree": 0}, "mean_difference": 0.01, "mean_absolute_difference_as_percent_of_the_mean_size": 8.7, "mean_absolute_difference_in_changes_between_members_as_percent_of_their_mean_size": 67.3}, "B2GP-PLYP-D3(BJ) against ωB97M-V": {"on_each_member's_sign": {"agree": 4, "disagree": 0}, "on_each_pair's_order": {"agree": 6, "disagree": 0}, "mean_difference": 0.0475, "mean_absolute_difference_as_percent_of_the_mean_size": 2.8, "mean_absolute_difference_in_changes_between_members_as_percent_of_their_mean_size": 10.4}, "CCSD(T) against ωB97M-V": {"on_each_member's_sign": {"agree": 3, "disagree": 0}, "on_each_pair's_order": {"agree": 3, "disagree": 0}, "mean_difference": 0.237, "mean_absolute_difference_as_percent_of_the_mean_size": 15.2, "mean_absolute_difference_in_changes_between_members_as_percent_of_their_mean_size": 26.7}}}, {"quantity": "the threshold at 0 K of dissociative ionisation, in eV", "methods_and_checks": ["A threshold is the least energy that an electron has to bring for the parts at rest, with no barrier or resonance calculated, and a negative one means that the step gives out energy. Single points in PySCF, in a triple-zeta basis with diffuse functions (quadruple zeta for CCSD(T)), on ωB97X-D3(BJ) structures, with a shared spin–orbit shift and, unless the value is vertical, zero-point energy. A member may never have been made. Each ion has the lowest form that any start reached. Other isomers weren't searched for, and may lie lower. The check that follows covers only the members that are marked as within it. On 16 measured thresholds of dissociative ionisation (of halomethanes, three hydrides and three carbonyls), ωB97M-V is off by a mean of 0.25 eV (2.1%), which passes the limit of 3% that was set beforehand, as do its trends."], "members": [{"member": "e⁻ + CrCp2 → CrCp⁺ + Cp + 2 e⁻ (X = Cp)", "ωB97M-V": 10.08, "PBE0-D3(BJ)": 9.96, "r²SCAN-D4": 10.31, "B2GP-PLYP-D3(BJ)": 10.27}, {"member": "e⁻ + CrCpF → CrF⁺ + Cp + 2 e⁻ (X = F)", "ωB97M-V": 11.19, "PBE0-D3(BJ)": 11.24, "r²SCAN-D4": 11.34, "B2GP-PLYP-D3(BJ)": 11.21, "CCSD(T)": 11.43}, {"member": "e⁻ + CrCp(NH2) → Cr(NH2)⁺ + Cp + 2 e⁻ (X = NH2, amido)", "note": "In the reference determinant of B2GP-PLYP-D3(BJ), Cr(NH2)⁺ is a mixture of spins (⟨S²⟩ is 6.49, against 6.00 for a pure quintet), which makes B2GP-PLYP-D3(BJ) less sure.", "ωB97M-V": 10.43, "PBE0-D3(BJ)": 10.35, "r²SCAN-D4": 10.33, "B2GP-PLYP-D3(BJ)": 10.48, "CCSD(T)": 10.73}, {"member": "e⁻ + CrCp(OH) → Cr(OH)⁺ + Cp + 2 e⁻ (X = OH, hydroxo)", "ωB97M-V": 10.79, "PBE0-D3(BJ)": 10.84, "r²SCAN-D4": 10.95, "B2GP-PLYP-D3(BJ)": 10.86, "CCSD(T)": 11.12}], "agreement": {"margin": 0.05, "all methods": {"on_each_member's_sign": {"agree": 4, "disagree": 0}, "on_each_pair's_order": {"agree": 5, "disagree": 0, "too_close_to_tell": 1}}, "PBE0-D3(BJ) against ωB97M-V": {"on_each_member's_sign": {"agree": 4, "disagree": 0}, "on_each_pair's_order": {"agree": 6, "disagree": 0}, "mean_difference": -0.025, "mean_absolute_difference_as_percent_of_the_mean_size": 0.7, "mean_absolute_difference_in_changes_between_members_as_percent_of_their_mean_size": 17.3}, "r²SCAN-D4 against ωB97M-V": {"on_each_member's_sign": {"agree": 4, "disagree": 0}, "on_each_pair's_order": {"agree": 5, "disagree": 0, "too_close_to_tell": 1}, "mean_difference": 0.11, "mean_absolute_difference_as_percent_of_the_mean_size": 1.5, "mean_absolute_difference_in_changes_between_members_as_percent_of_their_mean_size": 27.1}, "B2GP-PLYP-D3(BJ) against ωB97M-V": {"on_each_member's_sign": {"agree": 4, "disagree": 0}, "on_each_pair's_order": {"agree": 6, "disagree": 0}, "mean_difference": 0.0825, "mean_absolute_difference_as_percent_of_the_mean_size": 0.8, "mean_absolute_difference_in_changes_between_members_as_percent_of_their_mean_size": 14.4}, "CCSD(T) against ωB97M-V": {"on_each_member's_sign": {"agree": 3, "disagree": 0}, "on_each_pair's_order": {"agree": 3, "disagree": 0}, "mean_difference": 0.29, "mean_absolute_difference_as_percent_of_the_mean_size": 2.7, "mean_absolute_difference_in_changes_between_members_as_percent_of_their_mean_size": 11.8}}}, {"quantity": "the threshold at 0 K of dissociative attachment, with the electron on what remains, in eV", "methods_and_checks": ["A threshold is the least energy that an electron has to bring for the parts at rest, with no barrier or resonance calculated, and a negative one means that the step gives out energy. Single points in PySCF, in a triple-zeta basis with diffuse functions (quadruple zeta for CCSD(T)), on ωB97X-D3(BJ) structures, with a shared spin–orbit shift and, unless the value is vertical, zero-point energy. A member may never have been made. Each ion has the lowest form that any start reached. Other isomers weren't searched for, and may lie lower. Thresholds of attachment aren't checked against measurements."], "members": [{"member": "e⁻ + CrCp2 → CrCp⁻ + Cp (X = Cp)", "ωB97M-V": 3.02, "PBE0-D3(BJ)": 2.78, "r²SCAN-D4": 2.92, "B2GP-PLYP-D3(BJ)": 3.09}, {"member": "e⁻ + CrCpF → CrF⁻ + Cp (X = F)", "ωB97M-V": 2.3, "PBE0-D3(BJ)": 2.35, "r²SCAN-D4": 2.32, "B2GP-PLYP-D3(BJ)": 2.42, "CCSD(T)": 2.46}, {"member": "e⁻ + CrCp(NH2) → Cr(NH2)⁻ + Cp (X = NH2, amido)", "ωB97M-V": 2.89, "PBE0-D3(BJ)": 2.95, "r²SCAN-D4": 2.95, "B2GP-PLYP-D3(BJ)": 3.04, "CCSD(T)": 3.13}, {"member": "e⁻ + CrCp(OH) → Cr(OH)⁻ + Cp (X = OH, hydroxo)", "ωB97M-V": 2.54, "PBE0-D3(BJ)": 2.61, "r²SCAN-D4": 2.58, "B2GP-PLYP-D3(BJ)": 2.69, "CCSD(T)": 2.77}], "agreement": {"margin": 0.05, "all methods": {"on_each_member's_sign": {"agree": 4, "disagree": 0}, "on_each_pair's_order": {"agree": 5, "disagree": 1}}, "PBE0-D3(BJ) against ωB97M-V": {"on_each_member's_sign": {"agree": 4, "disagree": 0}, "on_each_pair's_order": {"agree": 5, "disagree": 1}, "mean_difference": -0.015, "mean_absolute_difference_as_percent_of_the_mean_size": 3.9, "mean_absolute_difference_in_changes_between_members_as_percent_of_their_mean_size": 37.5}, "r²SCAN-D4 against ωB97M-V": {"on_each_member's_sign": {"agree": 4, "disagree": 0}, "on_each_pair's_order": {"agree": 5, "disagree": 0, "too_close_to_tell": 1}, "mean_difference": 0.005, "mean_absolute_difference_as_percent_of_the_mean_size": 2.0, "mean_absolute_difference_in_changes_between_members_as_percent_of_their_mean_size": 19.9}, "B2GP-PLYP-D3(BJ) against ωB97M-V": {"on_each_member's_sign": {"agree": 4, "disagree": 0}, "on_each_pair's_order": {"agree": 5, "disagree": 0, "too_close_to_tell": 1}, "mean_difference": 0.122, "mean_absolute_difference_as_percent_of_the_mean_size": 4.6, "mean_absolute_difference_in_changes_between_members_as_percent_of_their_mean_size": 10.8}, "CCSD(T) against ωB97M-V": {"on_each_member's_sign": {"agree": 3, "disagree": 0}, "on_each_pair's_order": {"agree": 3, "disagree": 0}, "mean_difference": 0.21, "mean_absolute_difference_as_percent_of_the_mean_size": 8.2, "mean_absolute_difference_in_changes_between_members_as_percent_of_their_mean_size": 13.6}}}]}